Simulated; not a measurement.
{"formula": "AgMnI4", "space_group": "I-4", "property": "magnetic ground state among collinear orders", "method": {"name": "r²SCAN+U+rVV10 (U = 1.7 eV on Mn)", "program": "dft", "known_error": "On oxides and halides with a U in our tests, it told rightly whether a magnet has a net moment or is an antiferromagnet in 158 of 184, missed measured ordered moments by 0.3 μB on average, and gave an order to 10 of 11 that really have none. Its competing phases and elements may have used any of our builds. Put on one zero, their energies agreed within 0.13 meV per atom in nine of ten, but about one magnetic run in fifty ended in another state."}, "notes": ["The moments are spins alone, and a site's is that within a sphere whose radius is about 0.4 of its atom's shortest bond.", "The values with spin–orbit coupling rest on a further run, with no atom moved and the spins started along c. All the others leave it out.", "The polarisation is averaged over about 0.1 eV."], "caution": "Some of these results are doubtful; see the notes after them.", "values": {"magnetic_order": "ferromagnetic", "kind_of_order_is_decided_in_this_method": true, "net_moment_μB_per_formula_unit": 4.0, "magnetisation_T": 0.21, "site_moments_μB": {"Ag": -0.09, "Mn": 4.42, "I": -0.11}, "spin_polarisation_at_fermi_level_percent": 100, "whole_band_gap_of_the_insulating_spin_eV": 3.39, "with_spin_orbit": {"sizes_of_spin_moments_μB": {"Mn": 4.42}, "net_spin_moment_μB_per_formula_unit": 4.19}, "without_it_on_the_same_k_points": {"sizes_of_spin_moments_μB": {"Mn": 4.42}, "net_spin_moment_μB_per_formula_unit": 4.0}, "list_of_orders": [{"order": "parallel spins", "energy_meV_per_magnetic_atom": 0}, {"order": "spins opposed in 1/4 of the Mn–Mn pairs at 6.12 Å and 1/4 at 7.28 Å", "energy_meV_per_magnetic_atom": 33}, {"order": "spins opposed in all of the Mn–Mn pairs at 6.12 Å and half at 7.28 Å", "energy_meV_per_magnetic_atom": 47}, {"order": "spins opposed in half of the Mn–Mn pairs at 6.12 Å and half at 7.28 Å", "energy_meV_per_magnetic_atom": 59}]}, "structure": {"cell": {"a": 6.144, "c": 11.591}, "sites": [["Ag", "2a", 0, 0, 0], ["Mn", "2c", 0, 0.5, 0.25], ["I", "8g", 0.2401, 0.2179, 0.3729]], "relaxed_in": "r²SCAN+U+rVV10 (U = 1.7 eV on Mn)", "starting_structure": "a calculated one from the Alexandria database"}, "ground_state": {"method": "r²SCAN+U+rVV10", "program": "dft", "energy_above_hull_meV_per_atom": 104}, "notes_on_the_results": {"notes": ["By their coarse meshes of k-points, the list's energies can be several meV off.", "This is the lowest state found from 12 collinear starts. The list's distances and energies, per Mn, are from rougher runs with fewer k-points, on the structure relaxed from parallel spins. With the two compared states relaxed and with the full k-points, the best other state of short period (spins opposed in all of the pairs at 6.12 Å and half at 7.28 Å) lies 58 meV per Mn higher. An order that turns over less often, as with two layers up and two down, or unevenly, as with one spin in four, lies closer to parallel spins, at +32 meV per Mn with the full k-points, but isn't counted as the best other state. The list leaves out further states, from +60 up.", "The Mn ions lie on a symmetry axis and, by a rough count from the net moment, may have their d level partly filled. Uniform strains that split it led to no clearly lower state, but no run started from a Jahn–Teller distortion that alternates from ion to ion. So r²SCAN+U+rVV10 could have missed a gap that needs such a distortion, or an order of the orbitals or charges.", "The electrons with a U may settle in several states, and this is the lowest that a search found in this cell.", "It is a half-metal, with its gap in the minority spin.", "The crystal comes out as a metal with its U, which suits insulators: a U favours moments, and an order of charges or orbitals that would open a gap can be missed."]}}